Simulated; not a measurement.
{"formula": "KH3Se2O8", "space_group": "P2_1/c", "property": "spin–orbit splittings at the band edges", "method": {"name": "r²SCAN with spin–orbit coupling", "program": "dft", "known_error": "In our tests on 11 semiconductors with no atom heavier than tellurium, r²SCAN's split-off energies were typically 5% under the measured ones (in Carrier and Wei, arXiv:cond-mat/0403409), while its gaps are usually too narrow, and its spin splittings have had only one test against measurement (Sakano et al., arXiv:1205.3005)."}, "notes": ["The bands, and so the gap, were made self-consistent with spin–orbit coupling, with no atom moved.", "The crystal has an inversion, which with time reversal keeps every level twofold, so no band's spins are split.", "Coordinates of k are in the reciprocal axes of the conventional cell.", "The remaining notes are on the crystal's structure and ground state.", "The gap in r²SCAN is typically 20 to 30% too narrow, by our tests."], "structure": {"cell": {"a": 7.87, "b": 11.998, "c": 8.688, "beta": 111.07}, "sites": [["K", "4e", 0.1343, 0.2473, 0.0471], ["H", "4e", 0.2288, 0.5744, 0.4996], ["H", "4e", 0.2602, 0.6254, 0.8465], ["H", "4e", 0.3504, 0.571, 0.2029], ["Se", "4e", 0.0564, 0.4996, 0.2549], ["Se", "4e", 0.4315, 0.7163, 0.0763], ["O", "4e", 0.0485, 0.62, 0.7645], ["O", "4e", 0.0697, 0.1095, 0.278], ["O", "4e", 0.192, 0.0041, 0.649], ["O", "4e", 0.1933, 0.4964, 0.4625], ["O", "4e", 0.2497, 0.7098, 0.5442], ["O", "4e", 0.3782, 0.2206, 0.8802], ["O", "4e", 0.3975, 0.6345, 0.9066], ["O", "4e", 0.46, 0.626, 0.2347]], "relaxed_in": "r²SCAN", "starting_structure": "a measured one from the Crystallography Open Database"}, "values": {"r²SCAN_gap_without_the_coupling_eV": 4.5, "r²SCAN_gap_with_the_coupling_eV": 4.5, "valence_top_at": "near k = (0.58, 0, −0.33)", "conduction_bottom_at": "Γ", "valence_spin_splitting_meV": 0, "valence_spin_splitting_coefficient_α_eV_Å": 0, "conduction_spin_splitting_meV": 0, "conduction_spin_splitting_coefficient_α_eV_Å": 0}, "ground_state": {"method": "r²SCAN", "program": "dft", "energy_above_hull_meV_per_atom": 2, "magnetic_order": "none"}, "notes_on_the_results": {"notes": ["Without the coupling, neither edge is a threefold level that lies clear of the other bands, so no split-off energy is given."]}, "run_times": {"this_property": ["r²SCAN+SOC single point with band energies (56 atoms, 12 k-points, with a search for the band edges over many further k-points): 40 s on 16 vCPUs (AMD EPYC)."]}}